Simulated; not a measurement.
{"formula": "HfTi2S6", "space_group": "P-31m", "property": "relaxed structure and formation energy", "method": {"name": "r²SCAN+rVV10", "program": "dft", "known_error": "On layered crystals in our tests, it missed measured formation enthalpies by 0.08 eV per atom and volumes by 1.9% on average. Its competing phases and elements may have used any of our builds. Put on one zero, their energies agreed within 0.13 meV per atom in nine of ten, but about one magnetic run in fifty ended in another state."}, "notes": ["A learned potential took the relaxation's first steps, and DFT finished it. No distortion of lower symmetry was looked for, except any that an order of spins or orbitals brings, so the crystal may be unstable against one.", "The values with spin–orbit coupling rest on a further run, with no atom moved. All the others leave it out.", "The hull is built from a list of measured and predicted phases of these elements, in the same method. Most of those were relaxed by a learned potential and then loosely by DFT, which in a few left the potential's cell as it was.", "In our tests the cohesive energies of 22 transition metals missed by 0.4 eV per atom on average, and a compound carries its elements' errors in proportion.", "The formation energy is relative to hcp Hf, ω-Ti (lower in r²SCAN+rVV10 than its usual form) and orthorhombic S₈.", "Our list of phases has no other structure of this formula, so none was compared."], "caution": "Some of these results are doubtful; see the notes after them.", "structure": {"cell": {"a": 6.043, "c": 5.788}, "sites": [["Hf", "1a", 0, 0, 0], ["Ti", "2c", "1/3", "2/3", 0], ["S", "6k", 0.3446, 0, 0.2445]], "relaxed_in": "r²SCAN+rVV10", "before_relaxation": {"source": "a calculated one from the Alexandria database", "space_group": "P-31m", "cell": {"a": 6.059, "c": 6.414}, "sites": [["Hf", "1a", 0, 0, 0], ["Ti", "2c", "1/3", "2/3", 0], ["S", "6k", 0.3446, 0, 0.2223]]}}, "values": {"formation_energy_eV_per_atom": -1.598, "energy_above_hull_meV_per_atom": 14, "cohesive_energy_eV_per_atom": 5.48, "band_gap_eV": 0.52, "gap_is_direct": false, "least_direct_gap_eV": 0.99, "density_g_per_cm3": 4.23, "volume_Å3_per_atom": 20.34, "magnetic_order": "none", "formation_energy_with_spin_orbit_eV_per_atom": -1.598, "band_gap_with_spin_orbit_eV": 0.48, "least_direct_gap_with_spin_orbit_eV": 0.93, "dimensions_of_bonding": 2, "is_polar": false, "nearest_neighbours_Å": {"Ti–S": 2.43, "Hf–S": 2.52}, "neighbours": {"Hf": "6 S at 2.52 Å [HfS₆ octahedron]", "Ti": "6 S at 2.43 Å [TiS₆ octahedron]", "S": "2 Ti at 2.43 Å and 1 Hf at 2.52 Å"}, "shortest_distances_of_other_pairs_Å": {"Hf–Ti": 3.49, "Ti–Ti": 3.49}, "lowest_mixture_of_other_formulas": [{"formula": "TiS2", "space_group": "P-3m1", "share_of_atoms": 0.667, "formation_energy_eV_per_atom": -1.515, "structure_is_from": "the Materials Project"}, {"formula": "HfS2", "space_group": "P-3m1", "share_of_atoms": 0.333, "formation_energy_eV_per_atom": -1.806, "structure_is_from": "the Materials Project"}], "energy_above_that_mixture_meV_per_atom": 14}, "notes_on_the_results": {"notes": ["With a gap as narrow as this crystal's, r²SCAN+rVV10 can put the wrong valley lowest, as it does in Ge.", "Through its 6 S, Hf shares edges with 6 Ti. Through its 6 S, Ti shares edges with 3 Hf and 3 Ti.", "The strongest bonds, judged by their lengths, form layers, and the shortest contact between those is S–S at 3.50 Å.", "No lower state came from starting with parallel or opposed spins.", "The band gap is indirect, from a point near k = (0.15, 0, 0) to L. The least direct gap lies at Γ. Here k is in the reciprocal axes of the conventional cell.", "At its size, the gap in r²SCAN+rVV10 is typically 20 to 40% too narrow, by our tests, and can be under half the real one."]}, "run_times": {"relaxation_and_ground_state": ["The learned potential PET-MAD, first guess at the structure, which DFT may not use (9 atoms): 9 s on 4 vCPUs (Intel Xeon).", "r²SCAN+rVV10 single point, 5 runs (9 atoms): from 6 s (80 k-points) to 11 s (288 k-points) on 4 vCPUs, summing to 42 s.", "r²SCAN+rVV10 relaxation, 2 runs (9 atoms): 4 s (252 k-points, 2 steps) and 8 s (5×5×5 k-mesh, 7 steps) on 16 vCPUs (AMD EPYC).", "r²SCAN+rVV10 single point with band energies (9 atoms, 150 k-points, bands at 108 k-points): 7 s on 16 vCPUs (AMD EPYC).", "r²SCAN+rVV10 single point with band energies, 2 runs (9 atoms, 150 k-points): 12 s (bands at 21 k-points) and 14 s (bands at 33 k-points) on 4 vCPUs (Intel Xeon).", "r²SCAN+rVV10+SOC single point with band energies (9 atoms, 80 k-points, bands at 11 k-points): 8 s on 16 vCPUs (AMD EPYC).", "Together these used 12 vCPU-minutes."]}}